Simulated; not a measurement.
{"formula": "BaZn2Ga2", "space_group": "I4/mmm", "property": "orbital make-up of the electronic states", "method": {"name": "r²SCAN, with Löwdin's projections of the states", "program": "our DFT code", "known_error": "In our tests on 61 crystals, our DFT code and VASP agreed within 0.05 eV on a centre and 1 point on a share nine times in ten, but another choice of orbitals often changes a share by 10 to 60% of itself, and typically moves a centre by 0.1 eV, or by 0.3 for an early metal's d and 0.7 for a metal's p."}, "notes": ["Our DFT code projects the states on free atoms' orbitals, made orthogonal by Löwdin's method, and our own script averages over energy, so counts and shares are approximate.", "A shell's centre is the mean energy of the middle 80% of its filled states, over all its element's atoms, and its marks are the means around their 10% and 90% points. Its count includes its share of the bonds, so a formally empty shell has one too.", "In our tests against measurement (in arXiv:1505.05245 and arXiv:2007.11150), r²SCAN put the d states of Zn and Cd 1.6 to 3.2 eV too high.", "Energies are from the Fermi level, and states are counted down to −17 eV. A shell may have gaps between its marks, so its centre is a mean and needn't be a level. Weight in a distant band can pull a mark far out, and the centre too.", "Densities of states are of both spins, and are converged to about 5%, except beside narrow peaks and in dips. Those at the Fermi level are averaged over about 0.1 eV, so beside a steep edge they take in its tail.", "The rest of the states lies in shells that aren't named, such as most elements' outer s, or in no orbital, as between the atoms. Most metals' empty p shells aren't projected on, so their neighbours' counts and shares take in part of that weight.", "The empty d shell of Ba is projected on for the shares, and not for the counts.", "The d shell of Ba is wide enough to take in part of the neighbours' states, so its weight at the Fermi level can be too high.", "These states are calculated without spin–orbit coupling, which would split Ba 5p."], "structure": {"cell": {"a": 4.5, "c": 10.816}, "sites": [["Ba", "2a", 0, 0, 0], ["Zn", "4d", 0, 0.5, 0.25], ["Ga", "4e", 0, 0, 0.3759]], "relaxed_in": "r²SCAN", "starting_structure": "a calculated one from the Open Quantum Materials Database"}, "values": {"filled_shells": {"Ba 5p": {"electrons_per_atom": 6.0, "centre_eV": -13.26, "lower_mark_eV": -13.4, "upper_mark_eV": -12.1}, "Zn 3d": {"electrons_per_atom": 10.0, "centre_eV": -7.28, "lower_mark_eV": -7.6, "upper_mark_eV": -7.0}, "Ga 4s": {"electrons_per_atom": 1.5, "centre_eV": -6.08, "lower_mark_eV": -8.3, "upper_mark_eV": -2.0}, "Ga 4p": {"electrons_per_atom": 3.1, "centre_eV": -2.19, "lower_mark_eV": -7.0, "upper_mark_eV": -0.4}}, "states_at_the_fermi_level_per_eV_per_atom": 0.39, "mean_states_per_eV_per_atom_in_ranges_from_the_fermi_level": {"−1.5 to 0 eV": 0.52, "−0.3 to 0 eV": 0.43, "0 to 0.3 eV": 0.4, "0 to 1.5 eV": 0.27}, "shares_at_the_fermi_level_percent": {"Ga 4p": 53, "Ba 5d": 29, "Ga 4s": 4, "Zn 3d": 1, "the rest": 13}, "states_at_the_fermi_level_per_eV_per_atom_of_its_element": {"Ba 5d": 0.56, "Zn 3d": 0.012, "Ga 4s": 0.039, "Ga 4p": 0.51}}, "ground_state": {"method": "r²SCAN", "program": "our DFT code", "energy_above_hull_meV_per_atom": 20, "magnetic_order": "none"}, "notes_on_the_results": {"notes": ["Within 1.5 eV of the Fermi level the density of states, per eV and atom and averaged over about 0.1 eV, is highest (0.70) at −0.90 eV. It stays above half of that from −1.28 to +0.33 eV. Within 1.5 eV of the Fermi level it is lowest (0.18) at +1.10 eV."]}, "run_times": {"this_property": ["Our DFT code, r²SCAN single point with density of states, 2 runs (5 atoms, 9×9×9 k-mesh, 16×16×16 k-mesh for the density of states): 47 to 54 s each on 4 vCPUs (Intel Xeon).", "Of these, the runs added for the analysis of the shells (methods run: r²SCAN) used 3.6 vCPU-minutes.", "Of these, the runs added for the analysis of the Fermi level (methods run: r²SCAN) used 3.1 vCPU-minutes.", "A calculation may also rest on runs that weren't added for it."]}}